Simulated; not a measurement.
{"formula": "Co3Ga", "space_group": "Pmmn", "property": "surface energy and work function", "of": {"face": "(0 0 1)", "termination": "CoGa, with 2 Co at 0.78 Å beneath it as cut"}, "method": {"name": "r²SCAN on a slab", "program": "dft", "known_error": "In our r²SCAN tests on four faces of Fe and Ni, work functions were 0.25 to 1.0 eV too low, and Fe's mean surface energy matched measurement; other magnets' are untested."}, "notes": ["The slab was started in the crystal's magnetic order, and no other was tried at the face.", "The surface stress is rough: in our test on one face of a metal, it went from 0.8 to 1.9 N/m with the mesh and the thickness.", "The moments are sizes, for each element's outermost atoms, however deep those lie. Each is within a sphere whose radius is about 0.4 of its atom's shortest bond, so a change in that bond at the face changes the value by that alone.", "The cut breaks 38.8 Co–Ga (2.53 to 2.55 Å) and 19.4 Co–Co (2.53 Å) bonds per nm², for the two new faces together.", "The slab is bare and stoichiometric. A learned potential (PET-OMat) chose its cut and starting positions, from which r²SCAN relaxed it. A reconstruction may have been missed, and no other thickness was tried.", "The remaining notes are on the crystal's structure and ground state.", "r²SCAN puts the magnetic metals Cr, Fe and Co too low in energy beside many of their compounds, so one that has been made can seem unstable, most of all where that element is among its competing phases.", "r²SCAN can give a metal moments that are too large, or that the real one lacks, and can choose the wrong order."], "structure": {"origin_choice": 2, "cell": {"a": 4.163, "b": 4.951, "c": 4.408}, "sites": [["Co", "2a", 0.25, 0.25, 0.1628], ["Co", "4e", 0.25, 0.0037, 0.66], ["Ga", "2b", 0.25, 0.75, 0.1629]], "relaxed_in": "r²SCAN", "starting_structure": "a calculated one from the Open Quantum Materials Database", "slab": {"atoms": 24, "thickness_A": 13.2, "surface_cell": {"a": 4.16, "b": 4.95, "gamma": 90.0}}}, "values": {"surface_energy_J_per_m2": 1.59, "work_function_eV": 4.8, "tensile_surface_stress_averaged_over_directions_N_per_m": 2.9, "outer_atoms_move_out_from_slab_middle_A": {"Co": -0.21, "Ga": 0.09}, "moment_within_spheres_of_topmost_atoms_μB": {"Co": 2.06}, "their_moment_within_spheres_in_the_crystal_μB": {"Co": 1.72}}, "ground_state": {"method": "r²SCAN", "program": "dft", "energy_above_hull_meV_per_atom": 60, "magnetic_order": "ferromagnetic"}, "notes_on_the_results": {"notes": ["The remaining notes are on the crystal's structure and ground state.", "Another structure of this formula, one built by analogy with a form of Fe₃Ga, in space group Fm-3m, lies 49 meV per atom below the crystal."]}, "run_times": {"this_property": ["The learned potential PET-OMat, first guess at the structure, which DFT may not use (8 atoms): 11 s on 4 vCPUs (Intel Xeon).", "The learned potential PET-OMat, screening and relaxations of candidate slabs, 3 runs (at most 96 atoms): from 28 s (1 face) to 89 s (13 faces) on 16 vCPUs, summing to 2.5 min.", "r²SCAN relaxation in a fixed cell, 4 runs (spin-polarised, cell with vacuum): from 55 s (24 atoms, 72 k-points, 4 steps) to 4.9 min (24 atoms, 81 k-points, 6 steps) on 16 vCPUs (Intel Xeon), summing to 12 min.", "r²SCAN single point, 8 runs (spin-polarised): from 12 s (8 atoms, 2,288 k-points) to 1.7 min (24 atoms, 169 k-points, cell with vacuum) on 16 vCPUs, summing to 6.8 min.", "Together these used 5.6 vCPU-hours.", "These runs were for 4 cuts of its faces together."]}}